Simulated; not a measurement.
{"formula": "GdSe2S", "space_group": "Cmcm", "property": "magnetic ground state among collinear orders", "method": {"name": "r²SCAN+rVV10", "program": "dft", "known_error": "On compounds whose moments are Gd's in our tests, it told rightly whether a magnet has a net moment or is an antiferromagnet in 74 of 88, and gave a net moment to 14 of the 68 antiferromagnets. Its competing phases and elements may have used any of our builds. Put on one zero, their energies agreed within 0.13 meV per atom in nine of ten, but about one magnetic run in fifty ended in another state."}, "notes": ["The moments are spins alone, and a site's is that within a sphere whose radius is about 0.4 of its atom's shortest bond."], "caution": "Some of these results are doubtful; see the notes after them.", "values": {"magnetic_order": "antiferromagnetic", "kind_of_order_is_decided_in_this_method": false, "net_moment_μB_per_formula_unit": 0.0, "site_moments_μB": {"Gd": [6.99, -6.99]}, "list_of_orders": [{"order": "spins opposed in half of the Gd–Gd pairs at 3.86 Å, half at 4.49 Å, all at 5.46 Å and none at 8.59 Å", "energy_meV_per_magnetic_atom": -3.1}, {"order": "the ground state's order (spins opposed in half of the Gd–Gd pairs at 3.86 Å, half at 4.49 Å, all at 5.46 Å and half at 8.59 Å)", "energy_meV_per_magnetic_atom": -3.1}, {"order": "spins opposed in half of the Gd–Gd pairs at 3.86 Å, half at 4.49 Å, all at 5.46 Å and all at 8.59 Å", "energy_meV_per_magnetic_atom": -3.1}, {"order": "spins opposed in all of the Gd–Gd pairs at 3.86 Å, half at 4.49 Å, none at 5.46 Å and half at 8.59 Å", "energy_meV_per_magnetic_atom": -0.1}, {"order": "parallel spins", "energy_meV_per_magnetic_atom": 0}]}, "structure": {"cell": {"a": 3.853, "b": 23.885, "c": 3.864}, "sites": [["Gd", "4c", 0, 0.1754, 0.25], ["Se", "4c", 0, 0.5738, 0.25], ["Se", "4c", 0, 0.9262, 0.25], ["S", "4c", 0, 0.2949, 0.25]], "relaxed_in": "r²SCAN+rVV10", "starting_structure": "a calculated one from the Open Quantum Materials Database"}, "ground_state": {"method": "r²SCAN+rVV10", "program": "dft", "energy_above_hull_meV_per_atom": 0}, "notes_on_the_results": {"notes": ["By their coarse meshes of k-points, the list's energies can be several meV off.", "The magnetic order is undecided, since the lowest states are too close to rank with confidence. One of them has a net moment of 7.0 μB per formula unit, and the values are for another. Spins are opposed in half of the Gd–Gd pairs at 3.86 Å and in half at 4.49 Å. The spins form (001) layers 1.9 Å apart, two up and two down. The pairs that S bridges at over 140° are Gd–S–Gd at 5.46 Å (151°), all opposed.", "This is the lowest state found from eight collinear starts. The list's distances and energies, per Gd, are from rougher runs with fewer k-points, on the structure relaxed from parallel spins. With the two compared states relaxed and with the full k-points, this state lies 2.9 meV per Gd below parallel spins. The list leaves out further states, from 0.0 up.", "r²SCAN+rVV10 can choose the wrong magnetic order in a metal."]}}